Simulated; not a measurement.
{"film": "amorphous In–Zn oxide (In:Zn = 2:1)", "defect": "an oxygen vacancy", "series": "Oxygen vacancies in amorphous In–Zn oxide (In:Zn = 2:1), from site to site", "method": "Plane-wave PAW DFT in our DFT code, at the one k-point (¼, ¼, ¼) and at the film's own fixed lattice. r²SCAN found the structures, with the middle of a smooth cutoff at 330 eV in the searches and then at 540 eV. HSE06, DD-PBE0 and HISS are single points at those structures, at 510 eV. DD-PBE0 has 1/ε∞ = 0.246 of exact exchange, by the film's calculated ε∞, and HISS is a double range-separated hybrid. An even number of electrons was relaxed without spin, and then tested for a lower magnetic state in r²SCAN, but in the hybrids only at saddles with a narrow gap. \"HSE06, relaxed\" is no single point, but has each structure converged again in HSE06. At each charge DFT relaxed starting structures about the site, and for a full shell that stayed there a learned potential proposed more. The lowest form at the site was taken, which needn't be the lowest in the cell. Where hops were searched, it then settled, step by step, into any lower minimum that it reaches with its electrons kept, either over less than 0.2 eV or, if that minimum is no hop away, by a way no higher than its lowest hop. Values are for the settled form unless they say otherwise. A vacancy lies at that O site of the perfect film which is left over when all O are matched to those by the least movement, so it can move while trapped electrons stay on some of the same metals. An ionised one often settles at another site, and its main level then includes that move. Annealing, which wasn't done, would let an ionised one find lower sites and the glass close up further about it, and so raise its levels. A formation energy has the Fermi level at the conduction edge, counts O from ½O₂ and H from ½H₂ at rest, and has Kumagai and Oba's correction for a charge's images. A level (q/q′) is the Fermi level at which those charges tie. Levels are counted from the same method's conduction edge in the perfect cell, with its atoms at rest, so a negative one is in the gap and a positive one in the band. That edge is at Γ, from a 2×2×2 mesh. Electrons that spread over more than a quarter of the atoms are the band's, and give no value. Atoms' shares and charges, lengths and harmonic wavenumbers are r²SCAN's. A free energy adds the ideal gas and three modes for each atom that comes or goes, and no other change in the film's vibrations or edges. To see whether the glass itself had relaxed, each full shell's form was undone, with any missing O put back in the best of up to 25 holes. A form one hop away wasn't, and may include such a gain. It's the end of one of the lowest few hops, and others may end lower. In, Ga and Zn count as bonded to O within 2.65, 2.35 and 2.5 Å, and to H within 2.45, 2.2 and 2.25. A bond to O is broken or made if it passes that by 0.15 Å on both sides. Coordinates are in Å from the O, the vacant site, the H or the middle of two H.", "film's_making": "The film is modelled by 8 cubic, periodic and stoichiometric cells of 168 atoms, with no surface and no hydrogen of their own. A learned potential cooled each from a melt, at 30 K/ps from 1,900 to 700 K, at no pressure. Most compositions were cooled more slowly, but those like this one then tend to crystallise. r²SCAN relaxed the cells to zero pressure, though a cube keeps a shear stress of about 1 GPa, and aged them: it put a vacancy (neutral, and +2) or a proton at each O, or a hydride beside each metal atom, relaxed, undid that and relaxed again, and kept any form that was over 0.04 eV lower with no O–O or metal–metal bond. A wider search can still find lower ones. A sputtered or ALD film isn't made so, and its structure may differ.", "known_errors": "At 34 sites r²SCAN's search was repeated with twice the effort and another seed. Of their 60 forms, 49 kept their energy within 0.05 eV. Seven came out lower, by up to 0.4 eV (about 30% of r²SCAN's gap), and four higher, by up to 0.75. Forms in five compositions were relaxed again in cells eight times as large, in r²SCAN at the lower cutoff and with no new search. Some bare vacancies then gave their electrons to the band, and fell by 0.4 to 1.5 eV (30% of r²SCAN's gap or more), so the small cell can hold forms that a film wouldn't. They were all three neutral ones whose filled level lay within 0.3 eV of the conduction edge, three of 13 from there to 0.7, and seven of nine at +1 within 0.6, but none of 13 deeper forms. With electrons kept at the defect, 39 levels moved by 0.05 eV (root mean square; 4% of that gap), and 81 formation energies by 0.06, but 20 others, in which more than five atoms move over 0.5 Å, by 0.18 (15%). At the same structures, 16 r²SCAN levels differed in VASP by 0.04 eV, and 40 formation energies by 0.07 (root mean squares; 3 and 5% of the gap). From each method's conduction edge, 29 levels lay on average 0.57 eV higher in r²SCAN than in the RPA with G₀W₀'s edge, and 0.40 higher in HSE06 (19 and 14% of G₀W₀'s gap). DD-PBE0's and HISS's differed from the RPA's by 2 and 5% of it (root mean squares), though their gaps are 17% wider. Where the ionised vacancy barely stays at its site, how far it settles depends on the search. ", "lab_check": "We found no measured thermodynamic level or formation energy of this defect in an amorphous film, so those and their trends with composition are unchecked. In crystalline ZnO, each method makes the vacancy deep, with no stable +1 charge, as is observed. Its filled level's depth there was 32% (1.0 eV) less than its absorption peak's energy in HSE06, which misses our bar of 0.8 eV, and 9 to 11% less in DD-PBE0 and HISS. With no bar set, 53 neutral vacancies' filled levels in amorphous InGaZnO₄ were compared with the mean optical depths of states in two sorts of transistor, which were put down to vacancies only by comparison with DFT. On average HSE06's were 17 and 31% too shallow, DD-PBE0's 36 and 13% too deep, and HISS's within 15%. HSE06's gap of amorphous InGaZnO₄ is 21% under measured ones, and DD-PBE0's and HISS's are 8 to 9% over.", "cell": {"atoms": "In48 Zn24 O96", "side_Å": 13.05, "film's_density_g/cm³": 6.48}, "site": "cell 1, site 95 (In3), an O that was chosen at random, apart from its cell's others", "that_O_in_the_perfect_film": {"its_metals_(and_how_many_O_each_has)": "In at 2.05 Å (4 O), In at 2.11 Å (6 O), In at 2.13 Å (5 O)", "Bader_charge_e": -1.29, "electron's_potential_energy_over_the_mean_at_O_eV": -0.11}, "cell's_gap_eV": {"r²SCAN": 0.94, "HSE06": 1.98, "DD-PBE0": 2.62, "HISS": 2.84, "HSE06, relaxed": 2.05}, "calculated_static_permittivity_in_the_correction": 14.2, "charges": [{"charge": "+2", "starting_structures": "26, of which 2 went to another place or bonding", "film's_change": {"furthest_move": "O by 1.51 Å", "move_over_0.5_Å": "7 O, 1 Zn and 3 In", "bonds_broken": "6 In–O and 2 Zn–O", "bonds_made": "6 In–O and 2 Zn–O"}, "atoms_within_3.5_Å_xyz": "O -1.72 -0.95 0.01; In 2.15 -0.23 0.15; In -1.87 1.10 -0.29; O 1.65 0.35 -1.76; O 1.37 -2.24 0.03; In -0.64 -2.66 -0.30; O 1.71 0.42 2.13; O -1.64 0.11 2.57; O 1.13 2.89 0.33; O -1.81 1.09 -2.38; In 0.08 -0.89 3.13; O -0.58 -2.77 1.91", "of_which_the_images'_correction_in_r²SCAN_eV": 0.39, "a_lower_form_one_hop_away": {"hop": "the vacancy moves", "barrier_in_r²SCAN_eV": 0.76}}, {"charge": "+1", "starting_structures": "5, of which 1 gave electrons to the conduction band", "trapped_electrons": {"of_the_highest_filled_level": "In with 3 O has 24% (and gains 0.38 e), In with 5 O has 4% (and gains 0.11 e)", "closest_of_those_metals": "In–In at 3.97 Å, against 3.99 in the perfect film"}, "film's_change": {"furthest_move": "O by 1.21 Å", "move_over_0.5_Å": "2 O, 1 Zn and 2 In", "bonds_broken": "2 In–O and 1 Zn–O", "bonds_made": "3 In–O and 1 Zn–O"}, "trapped_electrons'_Kohn–Sham_level_eV": {"r²SCAN": -0.12, "HSE06": -0.47, "DD-PBE0": -1.06, "HISS": -0.85, "HSE06, relaxed": -0.74}, "of_which_the_images'_correction_in_r²SCAN_eV": 0.1}, {"charge": "0", "starting_structures": "31", "trapped_electrons": {"of_the_highest_filled_level": "In with 3 O has 22% (and gains 0.61 e), In with 5 O has 17% (and gains 0.49 e)", "closest_of_those_metals": "In–In at 3.33 Å, against 3.99 in the perfect film"}, "film's_change": {"furthest_move": "In by 0.73 Å", "move_over_0.5_Å": "1 In and 1 O", "bonds_broken": "1 In–O", "bonds_made": "2 In–O"}, "atoms_within_3.5_Å_xyz": "In -1.35 1.04 -0.14; In 1.79 -0.03 0.10; O 1.41 -2.26 0.10; In -0.64 -2.76 -0.16; O 1.72 0.52 2.24; O -1.61 0.01 2.42; O -0.33 -2.04 -2.11; O -1.68 0.99 -2.27; O 2.52 -0.37 -1.96; In 0.13 -0.84 3.17; O -2.56 -2.14 -0.13; O -0.59 -2.72 2.02; O -3.43 0.57 0.43", "trapped_electrons'_Kohn–Sham_level_eV": {"r²SCAN": -0.52, "HSE06": -1.02, "DD-PBE0": -1.64, "HISS": -1.5, "HSE06, relaxed": -1.14}, "a_lower_form_one_hop_away": {"hop": "the vacancy moves", "barrier_in_r²SCAN_eV": 1.03}}], "stable_charge_at_the_conduction_edge,_before_any_hop": {"r²SCAN": "+2", "HSE06": "+2", "DD-PBE0": "0", "HISS": "0", "HSE06, relaxed": "+2"}, "those_methods_agree_on_it": false, "notes": ["At charge +2, the film doesn't go back once the defect is undone, but in r²SCAN stays 0.15 eV over where it began.", "At charge +1, in r²SCAN and HSE06, the highest filled level lies over the conduction edge or within 0.6 eV of it, so in a larger cell the band may take its electrons.", "In DD-PBE0 and HISS, the other charge is the stable one after that hop."], "note_on_the_runs": "A run of rough relaxations has up to four, with the time of all and the steps of the longest.", "run_times": ["rough r²SCAN relaxations of a search, in our DFT code, 20 runs (167 to 168 atoms): 58 to 403 s each on 4 vCPUs (AMD EPYC).", "relaxations with a learned potential, and not DFT, 2 runs (167 atoms): 6 to 7 s each on one shared H100.", "rough r²SCAN relaxations of a search, in our DFT code, 10 runs (167 to 168 atoms): 51 to 484 s each on 8 vCPUs (AMD EPYC).", "r²SCAN relaxation and single point, in our DFT code, 5 runs (167 to 168 atoms): 145 to 320 s each on 8 vCPUs (AMD EPYC, Intel Xeon).", "single points in HSE06, DD-PBE0, HISS, with the search for lower states, in our DFT code, 4 runs (167 to 168 atoms): 43 to 76 s each on one H200.", "HSE06 relaxation and single point, in our DFT code, 4 runs (167 to 168 atoms): 25 to 46 s each on one H200.", "the molecule O₂ in each method, in our DFT code (2 atoms): 246 s on 8 vCPUs (AMD EPYC).", "r²SCAN force constants by finite differences, in our DFT code (168 atoms): 167 s on 8 vCPUs (AMD EPYC).", "single points in r²SCAN, HSE06, DD-PBE0, HISS, with the search for lower states, in our DFT code (168 atoms): 126 s on one H200.", "single points in HSE06, with the search for lower states, in our DFT code (168 atoms): 40 s on one H200."]}